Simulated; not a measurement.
{"formula": "Ca2Rh4InSb3", "space_group": "P-4m2", "property": "electric field gradients and quadrupole couplings", "method": {"name": "r²SCAN", "program": "dft", "known_error": "In our tests on 74 crystals, 83 quadrupole couplings of various elements lay typically 10% from the measured ones, and within 25% four times in five, though small ones can be far off."}, "notes": ["The gradients are for atoms at rest. Vzz is the tensor's principal value of largest size. A coupling is the size of eQVzz/h, for the isotope's tabulated quadrupole moment Q (Stone, IAEA, INDC(NDS)-0833, 2021). A site's number counts its element's sites in the structure's order.", "Spin–orbit coupling is left out, which can move the gradients at and beside In and Sb. In our tests it moved some heavy elements' by next to nothing, and Bi's in Bi₂Se₃ by over half."], "caution": "Some of these results are doubtful; see the notes after them.", "structure": {"cell": {"a": 4.366, "c": 11.025}, "sites": [["Ca", "2g", 0, 0.5, 0.2489], ["Rh", "1a", 0, 0, 0], ["Rh", "1b", 0.5, 0.5, 0], ["Rh", "2g", 0, 0.5, 0.6375], ["In", "1c", 0.5, 0.5, 0.5], ["Sb", "1d", 0, 0, 0.5], ["Sb", "2g", 0, 0.5, 0.868]], "relaxed_in": "r²SCAN", "starting_structure": "a calculated one from the Alexandria database"}, "values": {"sites": {"Ca": {"Vzz_1e21_V_per_m2": 1.01, "asymmetry": 0.52, "isotope": "43Ca", "quadrupole_coupling_size_MHz": 0.995, "highest_NQR_line_MHz": 0.207}, "Rh1": {"Vzz_1e21_V_per_m2": -1.58, "asymmetry": 0.0}, "Rh2": {"Vzz_1e21_V_per_m2": -0.52, "asymmetry": 0.0}, "Rh3": {"Vzz_1e21_V_per_m2": 5.42, "asymmetry": 0.08}, "In": {"Vzz_1e21_V_per_m2": -7.2, "asymmetry": 0.0, "isotope": "115In", "quadrupole_coupling_size_MHz": 134, "highest_NQR_line_MHz": 22.4}, "Sb1": {"Vzz_1e21_V_per_m2": -8.4, "asymmetry": 0.0, "Vzz_axis": "along c", "isotope": "121Sb", "quadrupole_coupling_size_MHz": 110, "highest_NQR_line_MHz": 33.1}, "Sb2": {"Vzz_1e21_V_per_m2": -9.65, "asymmetry": 0.29, "Vzz_axis": "along c (towards a neighbouring Rh)", "isotope": "121Sb", "quadrupole_coupling_size_MHz": 127, "highest_NQR_line_MHz": 37.4}}}, "ground_state": {"method": "r²SCAN", "program": "dft", "energy_above_hull_meV_per_atom": 46, "magnetic_order": "none"}, "notes_on_the_results": {"notes": ["By Löwdin's projections, Sb1's p orbital along the axis of Vzz holds 1.24 electrons, and the two across it 1.08 each on average; Sb2's p orbital along the axis of Vzz holds 1.16 electrons, and the two across it 1.15 each on average. These counts move charge from anions to cations, so they compare only between sites with like neighbours, and to about 0.03 electron. In our tests an imbalance of under 0.2 electron followed the gradient poorly.", "At Ca, Rh1, Rh2, Rh3 and In, a coarser mesh of k-points may change the gradient by up to a quarter, or by 0.04 × 10²¹ V/m² where it is small."]}, "run_times": {"this_property": ["r²SCAN single point with electric field gradients, 2 runs (10 atoms): 17 s (968 k-points) and 27 s (1,960 k-points) on 16 vCPUs (AMD EPYC).", "r²SCAN single point (10 atoms, 384 k-points): 50 s on 4 vCPUs (AMD EPYC).", "Together these used 15 vCPU-minutes."]}}